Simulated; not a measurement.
{"fragment": "Mo(CO)6", "formula": "MoC6O6", "covered_by": "H*, 8 in the cell, or 4.6 a nm²", "face": "Mo(110)", "about": "Part of a network of reactions for the thermal atomic layer deposition of Mo on itself. The slab was cut from the crystal at rev-vdW-DF2's lattice (a = 3.149 Å), and is 6.7 Å thick, with its lowest 50% of atoms held. In rev-vdW-DF2's tests of this slab with Cl, CO and an adatom, a finer k-mesh than the energies' moved an energy of adsorption by up to 0.03 eV (1.5%), a wider cell (where the site was the same) by 0.02 eV (0.8%), and more held layers by 0.02 eV (0.9%), where the percentages are of those energies' mean size. ", "method": "Plane-wave PAW DFT in our DFT code. rev-vdW-DF2 made the structures and vibrations, from starts that learned potentials proposed, and r²SCAN+rVV10, optB88-vdW and RPBE are single points on those structures. optB88-vdW is close kin to rev-vdW-DF2, so their agreement shows little. RPBE has no dispersion, so it binds large fragments too weakly, to the slab and to each other. A star marks what is adsorbed. Energies are electronic, with no zero-point energy unless they say so. PET-MAD ran with D3 dispersion. The slab is Mo100, with its lowest 50 atoms held, in a cell of 1.75 nm² by 25 Å, with a dipole correction. Its k-mesh is 2×2 shifted for structures and 3×3 for energies, which are extrapolated from a Gaussian smearing of 0.2 eV. Each energy had a search for lower electronic states. rev-vdW-DF2's also tested for a magnet, and the other methods have spin only where it found one. In a bond or a structure the slab's atoms are marked (s) and the layer's (l), and z is from the slab's highest atom under the layer alone. Atoms count as bonded within 1.22 times the sum of their covalent radii plus 0.1 Å, and hollows of different stacking aren't told apart. Wavenumbers are with the slab held still, so by the reduced mass the stretch of a bond to one of its atoms is too low, by up to about half where that atom is much the lighter. The layer is held still too, so the stretch of a heavy atom's bond to one of its light atoms can be several times too low. The layer's copies are spectators, and whatever the equation names is added to them. Every structure has that same count, which stay whole on the slab but are arranged anew, and its energy is taken against the layer alone, as its own search arranged it, which needn't be the lowest way. What is added can squeeze the spectators into the rest of a small cell, which can cost more than on a wide face at this coverage. Only a metal atom that is added, bare or in a complex, may bond to spectators, and not if one of its ligands is their like. Any other bond to one counts as another species, and so as another step. Whether such a layer would form, or last at a process's temperature, isn't tested here.", "the_layer_alone_in_rev-vdW-DF2": {"copies_by_their_bonds": {"H to 3 Mo": 8}}, "known_errors": ["Against 9 binding energies of H, O and small molecules on Ru, Rh and Ir, derived from measurements, the mean absolute error was 0.33 eV (29% of the mean size) in rev-vdW-DF2, 0.49 (43%) in r²SCAN+rVV10, 0.33 (29%) in optB88-vdW and 0.29 (25%) in RPBE. In rev-vdW-DF2, all of them were too strong. RPBE's error is mostly that of NH₃ and two alkanes, which it binds too weakly or not at all. In rev-vdW-DF2, 7 differences between them of over 0.2 eV (0.61 on average) were 25% off, and 100% had the right sign. So rev-vdW-DF2 missed our pass mark (0.2 eV and 25%, with differences under 50% off and 85% right in sign). Trends between faces are barely tested. No measured case had a halogen, a precursor or a large ligand, or was on Mo or a compound.", "In all 26 whole reactions that were checked against tabulated enthalpies (of metal halides, carbonyls and RuO₄), all four methods put the way from the gaseous precursor to the film too far uphill, by a mean 1.6 to 1.9 eV a molecule (47% to 57% of the mean size). Their spread doesn't show this error, and how it's shared among the steps is unknown.", "That check is of clean faces. Among spectators only two values were checked, water's binding among O on Ru and CO's barrier to burning among O on Rh (with 0.44 of a layer, against the measured 0.5), and the mean absolute error was 0.18 eV (20% of the mean size) in rev-vdW-DF2, 0.33 (37%) in r²SCAN+rVV10, 0.18 (21%) in optB88-vdW and 0.27 (30%) in RPBE. These are too few for a pass.", "A lower arrangement may exist. A fragment that is no step's reactant has seldom had such a start.", "Of 161 random states and tops on covered faces, a search twice as long from another seed found one lower by over 0.1 eV for 29 (18%), by 1.12 eV at most, and only a higher one for 25. It found one for 1 of the 2 that had none.", "In 14 random cases with no spin in the narrower cells, VASP's r²SCAN+rVV10 gave the saddles' heights over their two ends within 0.008 eV of this program's on average (1.0% of their mean size), and 0.04 eV at worst."], "search": "The learned potential PET-MAD relaxed 56 starts, and then 32 changes to the lowest. The starts brought the free molecule down onto the layer or into a hole in it, or took its poses from the clean face, so a lower form may lie behind a barrier. Some were set aside, as it broke up (1 start). Another learned potential relaxed the lowest again. DFT relaxed 5 of the proposed structures. The given state is from one that was taken from the path of a step.", "reaction": "Mo(CO)6(g) → Mo(CO)6*", "its_energy_eV": {"covered": {"rev-vdW-DF2": -4.69, "r²SCAN+rVV10": -5.29, "optB88-vdW": -4.42, "RPBE": -2.11, "range": "3.18 eV, 77% of their mean size (0.87 eV without RPBE)", "signs": "agree"}, "clean": {"rev-vdW-DF2": -4.69, "r²SCAN+rVV10": -5.26, "optB88-vdW": -4.4, "RPBE": -2.05}}, "rise_from_the_clean_face_eV": {"rev-vdW-DF2": 0.0, "r²SCAN+rVV10": -0.03, "optB88-vdW": -0.01, "RPBE": -0.06, "range": "0.06 eV, of values near zero (0.03 eV without RPBE)", "signs": "too near zero to tell"}, "entrance": "PET-MAD pressed the molecule through the layer onto the slab and lifted it off in several ways, and DFT relaxed only the highest point of the lowest one or two, with the height of its centre held and springs that keep its bonds from stretching far, which can raise it. A point whose layer then moved by over 0.8 Å is passed over, so the easiest way in may be lower. It lay 3.8 Å from the slab, and at -0.28 eV against the free molecule in rev-vdW-DF2. So no clear barrier over the gas was seen, but the potential may hide one further in.", "in_rev-vdW-DF2": {"bonded": "Mo to 4 Mo; C to 3 Mo (×3); O to 2 Mo (×2); O to 1 Mo", "bonded_on_the_clean_face": "Mo to 4 Mo; C to 3 Mo (×3); O to 1 Mo; O to 2 Mo; O to 3 Mo", "bonds_to_the_slab_Å": {"Mo1–Mo(s)": [2.71, 2.97, 3.03, 3.34], "C4–Mo(s)": [2.03, 2.23, 2.29], "O5–Mo(s)": [2.13, 2.39], "C6–Mo(s)": [2.09, 2.37, 2.56], "O7–Mo(s)": [2.17], "C12–Mo(s)": [2.07, 2.24, 2.25], "O13–Mo(s)": [2.13, 2.29]}, "own_bonds_Å": {"Mo1–C2": 2.01, "C2–O3": 1.15, "Mo1–C4": 2.54, "C4–O5": 1.36, "Mo1–C6": 2.25, "C6–O7": 1.27, "Mo1–C8": 2.04, "C8–O9": 1.15, "Mo1–C10": 2.03, "C10–O11": 1.15, "Mo1–C12": 2.29, "C12–O13": 1.36}, "bader_charge_e": -3.04, "bader_charges_e": {"Mo1": 1.19, "C2": 0.89, "O3": -1.09, "C4": -0.22, "O5": -1.05, "C6": 0.12, "O7": -1.1, "C8": 0.84, "O9": -1.1, "C10": 0.89, "O11": -1.09, "C12": -0.25, "O13": -1.05}, "work_function_eV": {"the_layer_alone": 4.85, "with_it": 5.14}, "wavenumbers_cm-1": "38 47 56 62 72 81 99 112 131 160 200 209 251 259 291 303 326 353 355 384 391 402 406 417 424 446 452 458 488 518 529 538 546 1015 1046 1311 1972 1989 2020", "to_the_nearest_spectators_Å": ["O13–H(l) 2.58", "O13–H(l) 3.21", "O5–H(l) 3.29"], "structure_Å": "Mo1 0.00 0.00 2.27; C2 -1.02 1.18 3.53; O3 -1.62 1.85 4.24; C4 0.95 -2.15 1.31; O5 1.30 -3.38 1.76; C6 0.36 2.12 1.61; O7 0.35 3.28 2.13; C8 1.76 0.17 3.27; O9 2.74 0.28 3.88; C10 -0.57 -1.53 3.48; O11 -0.92 -2.37 4.18; C12 -2.07 -0.11 1.29; O13 -3.37 -0.16 1.71; Mo(s) -0.71 -1.38 0.04; Mo(s) -1.45 1.37 -0.02; Mo(s) 2.12 -1.17 -0.03; Mo(s) 1.29 1.30 -0.07; Mo(s) 0.18 -3.88 0.02; Mo(s) 2.91 -3.85 0.06; Mo(s) 0.24 3.89 0.05; Mo(s) -3.38 -1.39 -0.03; Mo(s) -4.28 1.21 0.12; H(l) -5.82 0.32 1.11; H(l) -3.92 2.94 1.10; H(l) 4.23 -4.76 1.15"}, "run_times": ["a search for a fragment's layers with the learned potential PET-MAD (142 atoms): 2,122 s on 16 vCPUs (AMD EPYC).", "anneals by molecular dynamics, and relaxations with a learned potential, and not DFT (108 atoms): 107 s on one shared H100.", "relaxations with a learned potential, and not DFT, 2 runs (108 to 121 atoms): 1 to 2 s each on one shared H100.", "rev-vdW-DF2 relaxation of a slab in our DFT code, 9 runs (108 to 121 atoms): 71 to 923 s each on 16 vCPUs (AMD EPYC).", "rev-vdW-DF2 single point on a slab in our DFT code, with a search for lower electronic states, 4 runs (108 to 121 atoms): 48 to 901 s each on 16 vCPUs (AMD EPYC).", "a search for a fragment's poses with the learned potential PET-MAD (113 atoms): 598 s on 16 vCPUs (AMD EPYC).", "a search for a fragment's poses among spectators with the learned potential PET-MAD, 2 runs (121 atoms): 741 to 933 s each on 16 vCPUs (AMD EPYC).", "a run of our DFT code that needed more memory, 3 runs (108 to 121 atoms): 266 to 527 s each on 16 vCPUs (AMD EPYC).", "rev-vdW-DF2 single point on a slab in our DFT code, with a search for lower electronic states, 3 runs (108 to 121 atoms): 205 to 241 s each on 32 vCPUs (AMD EPYC).", "r²SCAN+rVV10 single point on a slab in our DFT code, with a search for lower electronic states, 4 runs (108 to 121 atoms): 216 to 479 s each on 16 vCPUs (AMD EPYC).", "optB88-vdW single point on a slab in our DFT code, with a search for lower electronic states, 4 runs (108 to 121 atoms): 85 to 169 s each on 16 vCPUs (AMD EPYC).", "RPBE single point on a slab in our DFT code, with a search for lower electronic states, 4 runs (108 to 121 atoms): 67 to 113 s each on 16 vCPUs (AMD EPYC).", "rev-vdW-DF2 force constants of an adsorbate by finite differences in our DFT code, 3 runs (121 atoms): 1,534 to 1,745 s each on 16 vCPUs (AMD EPYC).", "rev-vdW-DF2 relaxation with a molecule's height held in our DFT code, with the learned potential PET-MAD choosing the steps, 2 runs (121 atoms): 281 to 341 s each on 16 vCPUs (AMD EPYC)."]}